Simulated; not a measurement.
{"formula": "HgRhTeO6", "space_group": "C2/c", "property": "relaxed structure and formation energy", "method": {"name": "r²SCAN", "program": "our DFT code", "known_error": "On oxides and halides in our tests, it missed measured formation enthalpies by 0.07 eV per atom and volumes by 1% on average. Its competing phases and elements may have used any of our builds. Put on one zero, their energies agreed within 0.13 meV per atom in nine of ten, but about one magnetic run in fifty ended in another state."}, "notes": ["A learned potential took the relaxation's first steps, and DFT finished it. No distortion of lower symmetry was looked for, except any that an order of spins or orbitals brings, so the crystal may be unstable against one.", "The values with spin–orbit coupling rest on a further run, with no atom moved and the spins started along c. All the others leave it out. In our tests on six compounds, our DFT code and VASP differed by 0.01 eV per atom on average in the coupling's effect on the formation energy.", "The hull is built from a list of measured and predicted phases of these elements, in the same method. Most of those were relaxed by a learned potential and then loosely by DFT, which in a few left the potential's cell as it was.", "In our tests the cohesive energies of 22 transition metals missed by 0.4 eV per atom on average, and a compound carries its elements' errors in proportion.", "A label such as O1 counts that element's sites, in the structure's order.", "Our list of phases has no other structure of this formula, so none was compared.", "The magnetic orders were compared without spin–orbit coupling, which is strong on Rh, and can change which is lowest.", "r²SCAN can choose the wrong magnetic order, or give one to a crystal that really has none."], "caution": "Some of these results are doubtful; see the notes after them.", "values": {"formation_energy_eV_per_atom": -0.839, "energy_above_hull_meV_per_atom": 30, "cohesive_energy_eV_per_atom": 3.64, "band_gap_eV": 0.12, "gap_is_direct": false, "least_direct_gap_eV": 0.13, "density_g_per_cm3": 7.58, "volume_Å3_per_atom": 12.83, "magnetic_order": "ferromagnetic", "kind_of_order_is_decided_in_this_method": true, "net_moment_μB_per_formula_unit": 1.0, "formation_energy_with_spin_orbit_eV_per_atom": -0.827, "band_gap_with_spin_orbit_eV": 0.11, "dimensions_of_bonding": 3, "is_polar": false, "nearest_neighbours_Å": {"Te–O": 1.93, "Rh–O": 1.94, "Hg–O": 2.29}, "neighbours": {"Hg": "6 O (2 at 2.29, 2 at 2.39 and 2 at 2.45 Å) [HgO₆ octahedron]", "Rh": "6 O (2 at 1.94 and 4 at 2.01 Å) [RhO₆ octahedron, angles 78 to 98°]", "Te": "6 O (2 at 1.93, 2 at 1.94 and 2 at 1.97 Å) [TeO₆ octahedron, angles 81 to 95°]", "O1": "1 Te at 1.93 Å, 1 Rh at 2.01 Å (Te–O–Rh 100°) and 1 Hg at 2.39 Å", "O2": "1 Te at 1.94 Å, 1 Rh at 2.01 Å (Te–O–Rh 99°) and 1 Hg at 2.29 Å", "O3": "1 Rh at 1.94 Å, 1 Te at 1.97 Å (Rh–O–Te 100°) and 1 Hg at 2.45 Å"}, "shortest_distances_of_other_pairs_Å": {"Hg–Rh": 3.87}, "lowest_mixture_of_other_formulas": [{"formula": "HgTeO4", "space_group": "P2_1/c", "share_of_atoms": 0.667, "formation_energy_eV_per_atom": -0.825, "structure_is_by_analogy": true}, {"formula": "RhO2", "space_group": "P4_2/mnm", "share_of_atoms": 0.333, "formation_energy_eV_per_atom": -0.956, "structure_is_from": "the Materials Project"}], "energy_above_that_mixture_meV_per_atom": 30}, "structure": {"cell": {"a": 5.242, "b": 8.961, "c": 9.835, "beta": 90.13}, "sites": [["Hg", "4a", 0, 0, 0], ["Rh", "4e", 0, 0.3394, 0.25], ["Te", "4e", 0, 0.6769, 0.25], ["O", "8f", 0.1326, 0.4864, 0.6431], ["O", "8f", 0.1784, 0.1771, 0.6393], ["O", "8f", 0.1879, 0.1973, 0.1401]], "relaxed_in": "r²SCAN", "before_relaxation": {"source": "a calculated one from the Alexandria database", "space_group": "P-31c", "cell": {"a": 5.282, "c": 9.997}, "sites": [["Hg", "2b", 0, 0, 0], ["Rh", "2c", "1/3", "2/3", 0.25], ["Te", "2d", "2/3", "1/3", 0.25], ["O", "12i", 0.004, 0.3743, 0.6404]]}}, "notes_on_the_results": {"notes": ["The crystal's relaxation began in space group P-31c with 18 atoms in the primitive cell, and didn't keep that symmetry.", "Through its 6 O, Hg shares corners with 6 Rh and 6 Te. Through its 6 O, Rh shares edges with 3 Te, and corners with 6 Hg. Through its 6 O, Te shares edges with 3 Rh, and corners with 6 Hg.", "The formation energy is relative to solid Hg, fcc Rh, trigonal Te and O₂ molecules.", "The starting structure's symmetry leaves electrons in a partly filled degenerate level, so strains that split it were tried too, and led to this state.", "The band gap is indirect, from a point near k = (0, 0.56, 0) to a point near k = (0, 0.33, 0). At their nearest, the two edges' k-points lie 0.16 Å⁻¹ apart. Both edges of the gap belong to the minority spin. The least direct gap within one spin lies at a point near k = (0, 0.39, 0.04). Here k is in the reciprocal axes of the conventional cell.", "Spin–orbit coupling changes the gap by at most a third, and on average narrows the direct gaps by under a third of the least one, so the bands are taken not to be inverted by it.", "Without a U, the gap in r²SCAN of a compound with moments on an open d shell can be several times too narrow."]}, "run_times": {"relaxation_and_ground_state": ["The learned potential PET-MAD, first guess at the structure, which DFT may not use (18 atoms): 12 s on 4 vCPUs (AMD EPYC).", "Our DFT code, r²SCAN single point, 5 runs (18 atoms): from 11 s (48 k-points, spin-polarised) to 46 s (150 k-points, spin-polarised, light settings) on 4 vCPUs (Intel Xeon), summing to 1.9 min.", "Our DFT code, r²SCAN single point, 18 runs (spin-polarised): from 9 s (18 atoms, 108 k-points, light settings) to 95 s (36 atoms, 300 k-points) on 16 vCPUs (Intel Xeon), summing to 10 min.", "Our DFT code, r²SCAN relaxation, 5 runs (spin-polarised): from 35 s (18 atoms, 180 k-points, 2 steps) to 2.1 min (36 atoms, 80 k-points, 11 steps) on 16 vCPUs (Intel Xeon), summing to 6.3 min.", "Our DFT code, r²SCAN single point with band energies, 4 runs (18 atoms, spin-polarised): from 13 s (60 k-points, bands at 19 k-points) to 47 s (180 k-points, bands at 148 k-points) on 16 vCPUs (Intel Xeon), summing to 1.9 min.", "Our DFT code, r²SCAN+SOC single point with band energies, 2 runs (18 atoms, 60 k-points): 33 s (bands at 19 k-points) and 54 s (with a search for the band edges over many further k-points) on 16 vCPUs (Intel Xeon).", "Together these used 5.4 vCPU-hours."]}}